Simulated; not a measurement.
{"formula": "HfZr2Ni3PdAs4", "space_group": "Pm", "property": "electric field gradients and quadrupole couplings", "method": {"name": "r²SCAN", "program": "our DFT code", "known_error": "In our tests on 74 crystals, 83 quadrupole couplings of various elements lay typically 10% from the measured ones, and within 25% four times in five, though small ones can be far off."}, "notes": ["The gradients are for atoms at rest. Vzz is the tensor's principal value of largest size. A coupling is the size of eQVzz/h, for the isotope's tabulated quadrupole moment Q (Stone, IAEA, INDC(NDS)-0833, 2021). A site's number counts its element's sites in the structure's order.", "Spin–orbit coupling is left out, which can move the gradients at and beside Hf. In our tests it moved some heavy elements' by next to nothing, and Bi's in Bi₂Se₃ by over half."], "caution": "Some of these results are doubtful; see the notes after them.", "structure": {"cell": {"a": 6.523, "b": 3.83, "c": 7.323, "beta": 89.97}, "sites": [["Hf", "1a", 0, 0, 0], ["Zr", "1a", 0.4863, 0, 0.8749], ["Zr", "1b", 0.5463, 0.5, 0.4911], ["Ni", "1a", 0.3939, 0, 0.2428], ["Ni", "1b", 0.1769, 0.5, 0.7465], ["Ni", "1b", 0.6415, 0.5, 0.1254], ["Pd", "1a", 0.8793, 0, 0.6132], ["As", "1a", 0.2597, 0, 0.5549], ["As", "1a", 0.7704, 0, 0.2882], ["As", "1b", 0.2709, 0.5, 0.0833], ["As", "1b", 0.7811, 0.5, 0.8197]], "relaxed_in": "r²SCAN", "starting_structure": "a calculated one from the Open Quantum Materials Database"}, "values": {"sites": {"Hf": {"Vzz_1e21_V_per_m2": -7.25, "asymmetry": 0.83, "isotope": "177Hf", "quadrupole_coupling_size_MHz": 590, "highest_NQR_line_MHz": 117}, "Zr1": {"Vzz_1e21_V_per_m2": -3.14, "asymmetry": 0.0, "isotope": "91Zr", "quadrupole_coupling_size_MHz": 13.4, "highest_NQR_line_MHz": 4.01}, "Zr2": {"Vzz_1e21_V_per_m2": 5.89, "asymmetry": 0.83, "isotope": "91Zr", "quadrupole_coupling_size_MHz": 25.1, "highest_NQR_line_MHz": 6.82}, "Ni1": {"Vzz_1e21_V_per_m2": -2.12, "asymmetry": 0.03, "isotope": "61Ni", "quadrupole_coupling_size_MHz": 8.32, "highest_NQR_line_MHz": 4.16}, "Ni2": {"Vzz_1e21_V_per_m2": 2.02, "asymmetry": 0.54, "isotope": "61Ni", "quadrupole_coupling_size_MHz": 7.92, "highest_NQR_line_MHz": 4.15}, "Ni3": {"Vzz_1e21_V_per_m2": 3.61, "asymmetry": 0.05, "isotope": "61Ni", "quadrupole_coupling_size_MHz": 14.1, "highest_NQR_line_MHz": 7.06}, "Pd": {"Vzz_1e21_V_per_m2": null}, "As1": {"Vzz_1e21_V_per_m2": -2.62, "asymmetry": 0.84, "Vzz_axis": "along b", "isotope": "75As", "quadrupole_coupling_size_MHz": 19.7, "highest_NQR_line_MHz": 10.9}, "As2": {"Vzz_1e21_V_per_m2": -13.6, "asymmetry": 0.83, "Vzz_axis": "towards a neighbouring Hf", "isotope": "75As", "quadrupole_coupling_size_MHz": 102, "highest_NQR_line_MHz": 56.7}, "As3": {"Vzz_1e21_V_per_m2": 11.4, "asymmetry": 0.15, "Vzz_axis": "towards a neighbouring Ni", "isotope": "75As", "quadrupole_coupling_size_MHz": 85.8, "highest_NQR_line_MHz": 43.1}, "As4": {"Vzz_1e21_V_per_m2": 7.12, "asymmetry": 0.18, "Vzz_axis": "at 13° to its shortest bond (to Ni)", "isotope": "75As", "quadrupole_coupling_size_MHz": 53.5, "highest_NQR_line_MHz": 26.9}}}, "ground_state": {"method": "r²SCAN", "program": "our DFT code", "energy_above_hull_meV_per_atom": 41, "magnetic_order": "none"}, "notes_on_the_results": {"notes": ["In 10²¹ V/m², Vzz comes out as −3.69 (asymmetry 0.66) at Pd. That isn't given as a value, since it's what is left of large parts that cancel, on which our codes have disagreed.", "By Löwdin's projections, As2's p orbital along the axis of Vzz holds 1.37 electrons, and the two across it 1.25 each on average; As3's p orbital along the axis of Vzz holds 1.23 electrons, and the two across it 1.33 each on average; As4's p orbital along the axis of Vzz holds 1.28 electrons, and the two across it 1.31 each on average. These counts move charge from anions to cations, so they compare only between sites with like neighbours, and to about 0.03 electron. In our tests an imbalance of under 0.2 electron followed the gradient poorly.", "The gradient at Ni1, Ni2 and Ni3 is less sure than the known error says. In our repeats of gradients over 0.3 × 10²¹ V/m² that passed our other checks, our DFT code's and VASP's sizes differed by over a quarter at 17 of 48 sites of Ni and 12 of 44 of Ir, against 4% of all others.", "At Hf, Zr1, Zr2, Ni1, Ni2 and Ni3, a coarser mesh of k-points may change the gradient by up to a quarter, or by 0.04 × 10²¹ V/m² where it is small.", "Where the asymmetry is near 1, Vzz's sign and axis say little."]}, "run_times": {"this_property": ["Our DFT code, r²SCAN single point with electric field gradients, 2 runs (11 atoms): 24 s (480 k-points) and 33 s (1,008 k-points) on 16 vCPUs (AMD EPYC).", "Our DFT code, r²SCAN single point (11 atoms, 480 k-points): 34 s on 16 vCPUs (AMD EPYC).", "Together these used 24 vCPU-minutes."]}}